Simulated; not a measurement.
{"material": "amorphous Si₉₁O₉ at 2.358 g/cm³", "family": "covalent amorphous films", "design": {"base": "Si", "second": "O", "second_percent": 9, "third": null, "third_percent": 0, "fourth": null, "fourth_percent": 0, "packing": 100}, "nominal_atomic_percent": {"O": 9.0, "Si": 91.0}, "method": "One cell of this glass, which learned potentials quenched from the melt and DFT then relaxed. One cell's values scatter about the glass's. Springs hindered gas molecules from forming while it was hot, and where there is Si they also hinder any O from bonding to C or H. The density is an input. So fast a quench leaves far more dangling bonds than a real film has, and the composition may really crystallise or unmix. VASP then calculated the cells in r²SCAN+rVV10 at one k-point, without spin. A cell counts as relaxed if no force is over 0.15 eV/Å. A learned potential proposes how the ions follow a strain or a field, and directions in which it slides are pinned. That can leave one cell's modulus a fifth too high. The moduli are Voigt's averages, an upper bound. Neighbours are counted within 0.4 Å of the sum of their covalent radii but not across four-membered rings, and their means are over the atoms other than hydrogen. The mean bond length averages each kind of bond's median, and leaves out bonds to hydrogen. The formation energy is from the elements' crystals and molecules, whose runs had their own cutoff and k-meshes, with no correction. The electrons' responses are plain r²SCAN's. The spectrum is of independent electrons on a finer mesh, with the empty bands raised by HSE06's shift. The index is at 633 nm, from ε∞ in a finite field, with that spectrum's dispersion. A defect's absorption can pull a cell's index below √ε∞.", "check_against_measurements": {"summary": "Against measurements on deposited films, at their measured densities, this method's mean error, and its root-mean-square error in a change, were: Young's modulus 15% high and 31% (9 cases, and 4 with no value); index 31% high and 76% (10 cases, and 7 with no value); dielectric constant κ 4% low and 23% (13 cases, and 1 with no value). Over amorphous materials of all sorts, they were 1% high and 2% for 50 bond lengths, and 1% high and 13% for 53 coordination numbers. The index did no better than predicting no change. No formation energy or thermal conductivity was compared.", "properties": {"Young's modulus": {"bar": "missed, with an error in a change of 31%, against a bar of 22% and 143% for predicting no change", "least_change_taken_as_resolved": "37%"}, "dielectric constant κ": {"bar": "missed, with an error in a change of 23%, against a bar of 15% and 40% for predicting no change", "least_change_taken_as_resolved": "27%"}, "mean bond length": {"bar": "missed, with an error in a change of 2.7% among films, against a bar of 2% and 22% for predicting no change", "least_change_taken_as_resolved": "4%"}, "mean coordination number": {"bar": "missed, with an error in a change of 13% (15% among films), against a bar of 10% and 69% for predicting no change", "least_change_taken_as_resolved": "17%"}}, "failed": {"refractive index": "an error in a change of 76%, against a bar of 3.5% and 18% for predicting no change"}}, "doubts": ["Its gap in r²SCAN is under 0.25 eV on the spectrum's finer mesh, and defect levels often inflate such a cell's ε∞, which here is 14.0."], "atoms_in_the_cell": {"O": 9, "Si": 91}, "density_g_per_cm3": 2.358, "youngs_modulus_gpa": 113.015, "mean_coordination": 3.84, "mean_bond_length_angstrom": 2.286, "formation_energy_ev_per_atom": -0.122, "pressure_gpa": 1.132, "bulk_modulus_gpa": 76.251, "shear_modulus_gpa": 45.099, "electronic_dielectric_constant": 14.035, "hse06_gap_between_levels_at_gamma_ev": 0.619, "failures": [], "structure_from_the_learned_potential": {"cubic_cell_side_angstrom": 12.388, "positions_angstrom": {"O": [[5.058, 1.998, 2.774], [2.888, 2.927, 6.844], [2.065, 0.763, 5.821], [3.018, 0.412, 3.41], [4.343, 0.225, 1.06], [5.363, 9.334, 4.147], [5.35, 11.872, 3.459], [1.136, 11.259, 4.199], [3.283, 10.901, 5.505]], "Si": [[0.328, 8.312, 10.075], [9.133, 2.227, 7.963], [6.167, 10.757, 4.322], [8.561, 0.986, 4.395], [8.345, 1.308, 0.532], [8.503, 3.108, 10.004], [12.268, 5.177, 7.778], [5.188, 3.198, 12.035], [2.152, 1.535, 7.261], [8.937, 11.284, 6.924], [11.054, 3.609, 0.576], [8.591, 7.893, 2.046], [0.251, 10.559, 7.213], [9.81, 8.796, 0.189], [8.648, 5.357, 10.597], [6.009, 7.208, 7.412], [5.23, 6.611, 0.043], [0.283, 7.98, 1.442], [3.189, 5.978, 9.057], [6.856, 10.072, 10.13], [9.344, 9.273, 3.79], [1.242, 10.089, 0.902], [3.285, 2.584, 10.752], [2.041, 5.827, 7.032], [9.154, 0.045, 8.943], [8.307, 2.453, 2.58], [10.385, 11.144, 0.423], [12.249, 1.464, 7.862], [8.95, 5.64, 5.453], [4.522, 11.266, 0.086], [5.45, 5.029, 6.676], [2.939, 5.86, 0.256], [1.181, 3.868, 2.856], [3.355, 4.374, 3.647], [6.411, 8.138, 1.315], [7.464, 1.939, 6.348], [6.882, 1.827, 11.222], [6.49, 11.152, 6.641], [0.284, 10.957, 2.824], [2.427, 12.049, 4.718], [10.053, 2.098, 11.475], [1.432, 11.451, 11.287], [7.164, 4.077, 5.449], [0.451, 2.237, 1.234], [4.448, 0.522, 2.649], [12.348, 4.299, 10.033], [11.288, 5.39, 5.563], [3.571, 9.81, 8.649], [4.733, 8.464, 2.882], [3.491, 8.012, 11.917], [11.579, 8.94, 3.249], [9.263, 9.117, 6.144], [5.465, 5.556, 8.958], [3.544, 11.513, 10.283], [8.716, 5.821, 3.082], [2.219, 4.666, 10.694], [0.048, 10.584, 9.603], [10.075, 3.962, 2.636], [6.531, 10.154, 0.052], [6.935, 4.272, 3.084], [4.957, 3.519, 2.102], [1.426, 1.393, 11.642], [12.051, 1.959, 10.19], [3.435, 9.574, 1.221], [11.038, 3.19, 6.928], [11.485, 0.4, 2.141], [11.435, 7.21, 8.512], [8.176, 11.47, 1.056], [3.359, 4.24, 5.986], [6.971, 0.027, 9.718], [2.466, 9.887, 6.574], [1.601, 6.156, 2.136], [10.338, 11.075, 10.407], [11.709, 3.45, 4.282], [8.253, 7.244, 7.006], [9.2, 7.133, 9.134], [3.767, 1.064, 8.928], [12.316, 7.529, 4.948], [6.319, 5.12, 11.108], [8.96, 9.141, 10.378], [10.845, 5.358, 11.502], [5.878, 0.731, 7.759], [8.244, 11.241, 3.38], [11.594, 7.485, 11.924], [3.264, 6.778, 3.691], [5.763, 9.42, 8.118], [2.155, 7.673, 5.592], [11.431, 8.653, 6.733], [2.628, 8.064, 9.81], [11.185, 12.255, 6.411], [10.908, 1.147, 4.397]]}}, "structure_relaxed_by_dft": {"cubic_cell_side_angstrom": 12.388, "positions_angstrom": {"O": [[5.203, 1.917, 2.77], [2.848, 2.953, 6.935], [2.094, 0.79, 5.867], [3.057, 0.519, 3.455], [4.282, 0.239, 1.042], [5.379, 9.256, 4.181], [5.273, 11.729, 3.366], [1.101, 11.397, 4.17], [3.257, 10.913, 5.451]], "Si": [[0.346, 8.322, 10.036], [9.123, 2.196, 7.958], [6.126, 10.72, 4.325], [8.521, 0.986, 4.391], [8.354, 1.313, 0.542], [8.521, 3.097, 9.996], [12.307, 5.163, 7.718], [5.208, 3.204, 12.071], [2.119, 1.542, 7.318], [8.913, 11.286, 6.899], [11.084, 3.63, 0.582], [8.611, 7.885, 2.021], [0.261, 10.604, 7.205], [9.838, 8.762, 0.16], [8.656, 5.338, 10.588], [6.017, 7.214, 7.448], [5.207, 6.625, 0.012], [0.244, 7.952, 1.452], [3.219, 5.973, 9.061], [6.86, 10.074, 10.132], [9.32, 9.27, 3.795], [1.24, 10.059, 0.93], [3.286, 2.609, 10.797], [2.079, 5.851, 7.032], [9.103, 0.03, 8.933], [8.335, 2.468, 2.582], [10.349, 11.121, 0.375], [12.209, 1.458, 7.896], [9.01, 5.645, 5.463], [4.501, 11.256, 0.105], [5.454, 5.039, 6.671], [2.899, 5.888, 0.276], [1.164, 3.844, 2.915], [3.361, 4.28, 3.669], [6.411, 8.126, 1.317], [7.426, 1.951, 6.345], [6.89, 1.832, 11.222], [6.456, 11.179, 6.637], [0.266, 11.011, 2.813], [2.421, 12.116, 4.719], [10.072, 2.113, 11.484], [1.42, 11.42, 11.313], [7.19, 4.099, 5.443], [0.462, 2.235, 1.25], [4.456, 0.503, 2.635], [12.348, 4.292, 9.989], [11.362, 5.498, 5.488], [3.573, 9.845, 8.625], [4.739, 8.413, 2.897], [3.47, 8.021, 11.901], [11.558, 8.984, 3.243], [9.236, 9.116, 6.145], [5.505, 5.545, 8.966], [3.525, 11.509, 10.298], [8.762, 5.838, 3.094], [2.211, 4.687, 10.7], [0.051, 10.602, 9.593], [10.123, 3.975, 2.655], [6.506, 10.151, 0.056], [6.974, 4.299, 3.092], [5.028, 3.462, 2.155], [1.461, 1.361, 11.689], [12.082, 1.919, 10.223], [3.436, 9.554, 1.247], [11.017, 3.152, 6.876], [11.428, 0.4, 2.051], [11.445, 7.179, 8.497], [8.157, 11.48, 1.05], [3.359, 4.212, 6.016], [6.936, 0.031, 9.728], [2.471, 9.906, 6.547], [1.56, 6.139, 2.167], [10.323, 11.063, 10.36], [11.688, 3.427, 4.365], [8.262, 7.222, 7.01], [9.214, 7.109, 9.128], [3.735, 1.081, 8.983], [12.344, 7.658, 4.963], [6.332, 5.113, 11.117], [8.963, 9.127, 10.369], [10.861, 5.351, 11.478], [5.827, 0.753, 7.759], [8.21, 11.234, 3.382], [11.631, 7.472, 11.885], [3.286, 6.697, 3.69], [5.769, 9.43, 8.117], [2.193, 7.682, 5.583], [11.408, 8.689, 6.768], [2.645, 8.077, 9.78], [11.165, 12.261, 6.363], [10.883, 1.121, 4.322]]}}, "run_times": ["melt and quenches on learned NEPs in LAMMPS, and an anneal on PET-MAD-S 1.6, 6 runs (100 atoms): 3,847 to 5,783 s each on 4 vCPUs (AMD EPYC).", "r²SCAN+rVV10 relaxation in VASP, 6 runs (100 atoms): 379 to 1,628 s each on 16 vCPUs (AMD EPYC, Intel Xeon).", "r²SCAN response to a field in VASP (100 atoms): 2,830 s on 16 vCPUs (AMD EPYC).", "r²SCAN+rVV10 force constants in VASP (100 atoms): 1,842 s on 16 vCPUs (AMD EPYC).", "r²SCAN+rVV10 elastic constants in VASP, 6 runs (100 atoms): 946 to 4,156 s each on 16 vCPUs (AMD EPYC, Intel Xeon).", "HSE06 levels in VASP, 4 runs (100 atoms): 113 to 940 s each on 16 vCPUs (AMD EPYC, Intel Xeon).", "r²SCAN optical spectrum in VASP, 4 runs (100 atoms): 580 to 1,280 s each on 16 vCPUs (AMD EPYC, Intel Xeon).", "r²SCAN response to a field in VASP, with no result, 3 runs: 105 to 154 s each on 16 vCPUs (AMD EPYC)."]}